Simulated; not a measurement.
{"material": "amorphous Hf₇₁Y₁₉Si₁₀ oxide", "family": "amorphous high-κ oxides", "design": {"base": "Hf", "second": "Y", "second_percent": 19, "third": "Si", "third_percent": 10, "fourth": null, "fourth_percent": 0, "nitrogen": 0}, "nominal_atomic_percent": {"Hf": 24.44, "O": 65.58, "Si": 3.44, "Y": 6.54}, "method": "The learned potential PET-MAD-S 1.6 cooled 6 melts of about 99 atoms (starting temperature 4000 to 4500 K) at 88 to 99 K/ps, with its pressure corrected to DFT's, to 45% of their starting temperature, and then to 300 K in a few ps. r²SCAN+rVV10 then relaxed each glass's atoms and volume at 0 K. Springs kept the hot anions from pairing. So fast a quench leaves more disorder than a real glass has, and the composition may really crystallise or unmix. VASP then calculated the cells in r²SCAN+rVV10 at one k-point, without spin. A cell counts as relaxed if no force is over 0.15 eV/Å. A learned potential proposes how the ions follow a strain or a field, and directions in which it slides are pinned. That can leave one cell's modulus a fifth too high. The moduli are Voigt's averages, an upper bound. Neighbours are counted within 1.32 times the cation's usual distance to its three nearest anions, and their means are over the cations. The mean bond length averages each kind of bond's median. The formation energy is from the elements' crystals and molecules, whose runs had their own cutoff and k-meshes, with no correction. The electrons' responses are plain r²SCAN's. The spectrum is of independent electrons on a finer mesh, with the empty bands raised by HSE06's shift. Tauc's line is fitted where α is 30,000 to 200,000 per cm, and no gap is given where it ends well below the cells' lowest transitions. The index is at 633 nm, from ε∞ in a finite field, with that spectrum's dispersion.", "check_against_measurements": {"summary": "Against measurements on dense films and bulk glasses of oxides and oxynitrides, this method's mean error, and its root-mean-square error in a change, were: density 1% low and 5% (45 cases); Young's modulus 18% low and 21% (29 cases); index 1% high and 3% (34 cases); dielectric constant κ 3% low and 37% (76 cases); Tauc gap 13% low and 23% (31 cases, and 1 with no value). Over amorphous materials of all sorts, they were 1% high and 2% for 50 bond lengths, and 1% high and 13% for 53 coordination numbers. No formation energy or thermal conductivity was compared.", "properties": {"density": {"bar": "met", "least_change_taken_as_resolved": "12%"}, "Young's modulus": {"bar": "missed, with an error in a change of 21% (23% among films), against a bar of 11% and 64% for predicting no change", "least_change_taken_as_resolved": "26%"}, "refractive index": {"bar": "missed, with an error in a change of 4.1% among films, against a bar of 3.5% and 19% for predicting no change", "least_change_taken_as_resolved": "7%"}, "dielectric constant κ": {"bar": "missed, with an error in a change of 37% (45% among films), against a bar of 15% and 90% for predicting no change", "least_change_taken_as_resolved": "57%"}, "Tauc gap": {"bar": "missed, with an error in a change of 23%, against a bar of 9% and 39% for predicting no change", "least_change_taken_as_resolved": "26%"}, "mean bond length": {"bar": "missed, with an error in a change of 2.7% among films, against a bar of 2% and 22% for predicting no change", "least_change_taken_as_resolved": "4%"}, "mean coordination number": {"bar": "missed, with an error in a change of 13% (15% among films), against a bar of 10% and 69% for predicting no change", "least_change_taken_as_resolved": "17%"}}}, "density_g_per_cm3": {"mean": 8.045, "standard_error": 0.114, "cells": 6}, "youngs_modulus_gpa": {"mean": 136.529, "standard_error": 8.173, "cells": 6}, "refractive_index": {"mean": 2.036, "standard_error": 0.01, "cells": 4}, "static_dielectric_constant": {"mean": 18.174, "standard_error": 0.587, "cells": 4}, "tauc_gap_ev": {"mean": 5.558, "standard_error": 0.052, "cells": 4}, "mean_coordination": {"mean": 6.205, "standard_error": 0.097, "cells": 6}, "mean_bond_length_angstrom": {"mean": 2.119, "standard_error": 0.007, "cells": 6}, "formation_energy_ev_per_atom": {"mean": -3.684, "standard_error": 0.007, "cells": 6}, "reuss_lower_bound_on_youngs_modulus_gpa": 124.218, "neighbours": {"Hf": {"O": {"number": 6.288, "median_distance_angstrom": 2.104}}, "O": {"Hf": {"number": 2.348, "median_distance_angstrom": 2.104}, "Si": {"number": 0.22, "median_distance_angstrom": 1.636}, "Y": {"number": 0.685, "median_distance_angstrom": 2.324}}, "Si": {"O": {"number": 4.095, "median_distance_angstrom": 1.636}}, "Y": {"O": {"number": 7.053, "median_distance_angstrom": 2.324}}}, "spectrum": {"note": "Near and below the gap it includes the defect states that so fast a quench leaves.", "photon_energy_ev": [4.6, 5.1, 5.6, 6.1, 6.6, 7.1, 7.6, 8.1, 8.6], "epsilon_2": [0.0, 0.0, 0.032, 0.359, 1.209, 2.515, 3.881, 4.644, 4.977]}, "notes_on_the_results": {"remarks": ["HSE06's highest filled and lowest empty levels at Γ, which may be a defect's, lie 5.41, 5.38, 5.58, 5.64 eV apart in the cells. It puts the six levels on each side of the gap 1.11 eV further apart, on average, than r²SCAN does.", "Tauc's line is fitted to the cells' mean r²SCAN spectrum of independent electrons, raised by that much, where α is 30,000 to 200,000 cm⁻¹. α first reaches 10,000 cm⁻¹ at 5.75 eV and 100,000 cm⁻¹ at 6.45 eV.", "The cells' own indices are 2.042, 2.057, 2.038, 2.007, and those cells' mean density is 8.178 g/cm³."]}, "run_times": ["melt and quench on the learned potential PET-MAD-S 1.6 (with VASP's single points, to correct its pressure), 6 runs (96 to 102 atoms): 4,410 to 7,072 s each on 4 vCPUs (AMD EPYC).", "r²SCAN+rVV10 relaxation in VASP, 6 runs (96 to 102 atoms): 265 to 920 s each on 16 vCPUs (AMD EPYC, Intel Xeon).", "r²SCAN response to a field in VASP, 4 runs (96 to 102 atoms): 950 to 1,262 s each on 16 vCPUs (AMD EPYC, Intel Xeon).", "r²SCAN+rVV10 force constants in VASP, 4 runs (96 to 102 atoms): 527 to 805 s each on 16 vCPUs (AMD EPYC, Intel Xeon).", "r²SCAN+rVV10 elastic constants in VASP, 6 runs (96 to 102 atoms): 937 to 3,769 s each on 16 vCPUs (AMD EPYC, Intel Xeon).", "HSE06 levels in VASP, 4 runs (96 to 102 atoms): 276 to 357 s each on 16 vCPUs (AMD EPYC).", "r²SCAN optical spectrum in VASP, 4 runs (96 to 102 atoms): 806 to 1,593 s each on 16 vCPUs (AMD EPYC)."]}